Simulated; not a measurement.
{"formula": "NaCrSi2O6", "space_group": "C2/c", "property": "relaxed structure and ground state", "method": {"name": "r²SCAN+rVV10", "program": "dft", "in_general": "The crystal is relaxed with density functional theory in a plane-wave PAW code, using r²SCAN+rVV10, with spin. That is r²SCAN, a meta-GGA functional, with the nonlocal rVV10 term for dispersion forces. DFT starts from a learned potential's guess (PET-MAD or PET-OMat) where that lies near the starting structure, and from the starting structure too where the guess goes far. A few collinear magnetic orders are tried wherever a moment survives, and the relaxation keeps the starting symmetry unless such an order lowers it. All this is at 0 K, for perfectly ordered crystals, without zero-point energy, spin–orbit coupling or a Hubbard U."}, "caution": "Some of these results are doubtful; see the notes after them.", "structure": {"cell": {"a": 9.554, "b": 8.676, "c": 5.259, "beta": 107.52}, "sites": [["Na", "4e", 0, 0.1997, 0.25], ["Cr", "4e", 0, 0.5918, 0.25], ["Si", "8f", 0.207, 0.092, 0.7651], ["O", "8f", 0.1138, 0.4196, 0.1375], ["O", "8f", 0.1396, 0.2602, 0.6927], ["O", "8f", 0.1457, 0.0113, 0.9915]], "relaxed_in": "r²SCAN+rVV10", "starting_structure": "a measured one from the Crystallography Open Database", "before_relaxation": {"space_group": "C2/c", "cell": {"a": 9.572, "b": 8.709, "c": 5.268, "beta": 107.5}, "sites": [["Na", "4e", 0, 0.2001, 0.25], ["Cr", "4e", 0, 0.5923, 0.25], ["Si", "8f", 0.2074, 0.0918, 0.7657], ["O", "8f", 0.1137, 0.4216, 0.1366], ["O", "8f", 0.1395, 0.2589, 0.6967], ["O", "8f", 0.1471, 0.0095, 0.9908]]}}, "values": {"volume_Å3_per_atom": 10.39, "density_g_per_cm3": 3.63, "formation_energy_eV_per_atom": -2.822, "cohesive_energy_eV_per_atom": 5.98, "band_gap_eV": 2.95, "least_direct_gap_eV": 3.0, "magnetic_order": "ferromagnetic", "net_spin_moment_μB_per_formula_unit": 3.0, "largest_atomic_spin_moment_μB": 2.39}, "measured": ["Measured at an unlisted temperature: a = 9.572 Å, b = 8.709 Å, c = 5.268 Å and β = 107.50° (Origlieri et al., American Mineralogist 88, 1025, 2003; COD 9003044). The relaxed volume is 0.8% smaller. In the measured cell, the relaxed fractional coordinates put every atom within 0.03 Å of its measured place."], "notes_on_the_results": {"notes": ["Relaxed NaCrSi₂O₆: space group C2/c, 20 atoms in the primitive cell, 10.39 Å³ per atom, 3.63 g/cm³", "Neighbours: Na has 8 O (6 at 2.36 to 2.42 and 2 at 2.76 Å). Cr has 6 O (2 at 1.94, 2 at 2.00 and 2 at 2.04 Å) [CrO₆ octahedron, angles 81 to 97°]. Si has 4 O at 1.59 to 1.65 Å [SiO₄ tetrahedron, angles 106 to 116°]. O1 has 1 Si at 1.64 Å, 2 Cr at 2.00 and 2.04 Å and 1 Na at 2.36 Å. O2 has 1 Si at 1.59 Å, 1 Cr at 1.94 Å (Si–O–Cr 145°) and 1 Na at 2.37 Å. O3 has 2 Si at 1.63 and 1.65 Å (139° apart) and 2 Na at 2.42 and 2.76 Å. The shortest Na–Si distance is 2.98 Å, Cr–Cr 3.07 Å, Si–Si 3.08 Å, Cr–Si 3.17 Å and Na–Cr 3.19 Å.", "Formation energy: −2.822 eV per atom, from bcc Na (space group Im-3m), antiferromagnetic bcc Cr (space group Im-3m), Si (space group Fd-3m) and O₂ molecules.", "Magnetism: undecided, since the lowest states are too close to rank with confidence. One has opposed spins and no net moment, and the results here are for another, which is ferromagnetic, with a net moment of 3.00 μB per formula unit (μ₀M = 0.336 T). The moments within atomic spheres, whose radii are about 0.4 of each atom's shortest bond and so grow with it, are Cr 2.39 μB.", "This is the lowest state found from 11 collinear starts. On the structure relaxed from parallel spins, rougher runs with fewer k-points give the states these energies in meV per Cr, by the share of Cr–Cr pairs that are opposed: parallel, 0; none at 3.07 Å and half at 5.45 Å, +0.3; half at 3.07 Å and half at 5.45 Å, +0.4; none at 3.07 Å and all at 5.45 Å, +0.7; all at 3.07 Å and all at 5.45 Å, +0.7. With each relaxed and with the full k-points, the best other state lies 0.2 meV per Cr higher. The gap depends on the order: in r²SCAN+rVV10 and on the same k-points, the other state, with opposed spins and no net moment, has a gap that is 0.35 eV wider. The list leaves out further states, from +0.7 up.", "Band gap (r²SCAN+rVV10): 2.95 eV, indirect, from the zone-boundary point k = (0.5, 0.5, 0) to a point near k = (0.06, 0, −0.43). Both edges belong to the majority spin. The least direct gap within one spin is 3.00 eV, at a point near k = (0.06, 0, −0.43). Here k is in the reciprocal axes of the conventional cell."]}, "run_times": {"this_calculation": ["r²SCAN+rVV10 single point, 11 runs (spin-polarised): from 5 s (20 atoms, 45 k-points) to 18 s (20 atoms, 175 k-points) on 16 vCPUs, summing to 85 s.", "r²SCAN+rVV10 single point, 5 runs (20 atoms, 32 k-points, light settings): from 8 s to 18 s (spin-polarised) on 4 vCPUs (Intel Xeon), summing to 61 s.", "r²SCAN+rVV10 relaxation, 2 runs (20 atoms, spin-polarised): 21 s (175 k-points, 5 steps) and 37 s (45 k-points, 6 steps) on 16 vCPUs (AMD EPYC).", "r²SCAN+rVV10 single point with band energies, 2 runs (20 atoms, 175 k-points, spin-polarised): 15 s (bands at 107 k-points) and 22 s (bands at 48 k-points) on 16 vCPUs (AMD EPYC).", "Together these used 52 vCPU-minutes."]}}